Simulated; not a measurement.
{"formula": "Ba3LaHf2O9", "space_group": "P-3m1", "property": "orbital make-up of the electronic states", "method": {"name": "r²SCAN, with Löwdin's projections of the states", "program": "our DFT code", "known_error": "In our tests on 61 crystals, our DFT code and VASP agreed within 0.05 eV on a centre and 1 point on a share nine times in ten, but another choice of orbitals often changes a share by 10 to 60% of itself, and typically moves a centre by 0.1 eV, or by 0.3 for an early metal's d and 0.7 for a metal's p."}, "notes": ["Our DFT code projects the states on free atoms' orbitals, made orthogonal by Löwdin's method, and our own script averages over energy, so counts and shares are approximate.", "A shell's centre is the mean energy of the middle 80% of its filled states, over all its element's atoms, and its marks are the means around their 10% and 90% points. Its count includes its share of the bonds, so a formally empty shell has one too.", "What a shell has below the lowest energy that is counted, as in the 2s bands of N, O and F, is left out, so its count can be short.", "Energies are from the Fermi level, and states are counted down to −12 eV, or −17 for Ba 5p. A shell may have gaps between its marks, so its centre is a mean and needn't be a level. Weight in a distant band can pull a mark far out, and the centre too.", "Densities of states are of both spins, and are converged to about 5%, except beside narrow peaks and in dips. Those at the Fermi level are averaged over about 0.1 eV, so beside a steep edge they take in its tail.", "The rest of the states lies in shells that aren't named, such as most elements' outer s, or in no orbital, as between the atoms. Most metals' empty p shells aren't projected on, so their neighbours' counts and shares take in part of that weight.", "The empty d shell of Ba is projected on for the shares, and not for the counts.", "The d shells of Ba and La are wide enough to take in part of the neighbours' states, so their weight in the filled states and at the Fermi level can be too high.", "The f shell of La is empty in the free atom, so its count is mixed in from other states, and its weight in the filled states and at the Fermi level depends much on the projection.", "These states are calculated without spin–orbit coupling, which would split Ba 5p and Hf 5d.", "The remaining notes are on the crystal's structure and ground state.", "r²SCAN can give a metal moments that are too large, or that the real one lacks, and can choose the wrong order."], "caution": "The crystal's structure or ground state is in some doubt; see the notes after the results.", "structure": {"cell": {"a": 6.093, "c": 7.581}, "sites": [["Ba", "1a", 0, 0, 0], ["Ba", "2d", "1/3", "2/3", 0.3228], ["La", "1b", 0, 0, 0.5], ["Hf", "2d", "1/3", "2/3", 0.8437], ["O", "3e", 0.5, 0, 0], ["O", "6i", 0.1761, 0.8239, 0.6871]], "relaxed_in": "r²SCAN", "starting_structure": "a calculated one from the Alexandria database"}, "values": {"filled_shells": {"Ba 5p": {"electrons_per_atom": 5.9, "centre_eV": -11.1, "lower_mark_eV": -11.3, "upper_mark_eV": -10.8}, "La 5d": {"electrons_per_atom": 1.4, "centre_eV": -2.14, "lower_mark_eV": -5.3, "upper_mark_eV": -0.9}, "La 4f": {"electrons_per_atom": 0.3, "centre_eV": -1.03, "lower_mark_eV": -2.4, "upper_mark_eV": -0.3}, "Hf 5d": {"electrons_per_atom": 1.8, "centre_eV": -2.59, "lower_mark_eV": -3.8, "upper_mark_eV": -1.6}, "O 2p": {"electrons_per_atom": 5.0, "centre_eV": -1.5, "lower_mark_eV": -3.1, "upper_mark_eV": -0.3}}, "states_at_the_fermi_level_per_eV_per_atom": 0.61, "mean_states_per_eV_per_atom_in_ranges_from_the_fermi_level": {"−1.5 to 0 eV": 1.17, "−0.3 to 0 eV": 0.98, "0 to 0.3 eV": 0.21, "0 to 1.5 eV": 0.043}, "shares_at_the_fermi_level_percent": {"O 2p": 93, "Ba 5d": 1, "La 4f": 1, "the rest": 4}, "states_at_the_fermi_level_per_eV_per_atom_of_its_element": {"Ba 5d": 0.039, "La 5d": 0.019, "La 4f": 0.059, "Hf 5d": 0.014, "O 2p": 0.96}}, "ground_state": {"method": "r²SCAN", "program": "our DFT code", "energy_above_hull_meV_per_atom": 118, "magnetic_order": "ferromagnetic"}, "notes_on_the_results": {"notes": ["Within 1.5 eV of the Fermi level the density of states, per eV and atom and averaged over about 0.1 eV, is highest (1.32) at −0.75 eV. It stays above half of that from −2.63 to −0.03 eV, which reaches beyond those 1.5 eV. Within 1.5 eV of the Fermi level it is lowest (0.000) at the upper end of that range.", "The remaining notes are on the crystal's structure and ground state.", "The ground state's Fermi level lies about 0.2 eV below a gap of about 4.4 eV, with 1 hole between them for every 15 atoms. The crystal's carriers and moments are those of holes in its anions' p bands. A functional without exact exchange spreads such holes too far, and so can a hybrid on the same symmetric structure. A real crystal would probably trap them, on single anions or in bonds between two, and not be a magnetic metal."]}, "run_times": {"this_property": ["Our DFT code, r²SCAN single point with density of states, 2 runs (15 atoms, 245 k-points, 1,521-point k-mesh for the density of states, spin-polarised): 1.9 to 2.7 min each on 16 vCPUs (Intel Xeon).", "Of these, the runs added for the analysis of the shells (methods run: r²SCAN) used 31 vCPU-minutes.", "Of these, the runs added for the analysis of the Fermi level (methods run: r²SCAN) used 43 vCPU-minutes.", "A calculation may also rest on runs that weren't added for it."]}}